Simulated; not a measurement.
{"formula": "IrP4", "space_group": "P2_1/c", "property": "Mössbauer parameters", "of": {"nucleus": "193Ir"}, "method": {"name": "r²SCAN", "program": "dft", "known_error": "These runs use's own PAW data, which differ from the ground state's."}, "notes": ["Spin–orbit coupling is left out, which can move the gradients at and beside Ir. In our tests it moved some heavy elements' by next to nothing, and Bi's in Bi₂Se₃ by over half."], "values": {"sites": {"Ir": {"isomer_shift_mm_per_s": 0.01, "quadrupole_splitting_mm_per_s": 2.24, "Vzz_1e21_V_per_m2": 13.7, "asymmetry": 0.6, "Vzz_axis": "towards a neighbouring P"}}}, "structure": {"cell": {"a": 4.864, "b": 4.815, "c": 6.808, "beta": 101.37}, "sites": [["Ir", "2a", 0, 0, 0], ["P", "4e", 0.2269, 0.183, 0.7494], ["P", "4e", 0.373, 0.6567, 0.0771]], "relaxed_in": "r²SCAN", "starting_structure": "a calculated one from the Alexandria database"}, "ground_state": {"method": "r²SCAN", "program": "dft", "energy_above_hull_meV_per_atom": 103, "magnetic_order": "none"}, "notes_on_the_results": {"notes": ["The parameters are for atoms at rest. Velocities are for the γ ray of 73 keV. The splitting has the sign of eQVzz, for the ground level's tabulated quadrupole moment Q of +751 mb (Stone, IAEA, INDC(NDS)-0833, 2021).", "By Löwdin's projections in the DFT code, Ir's d orbitals hold 8.03 electrons, and dxy + dx²−y² − (dxz + dyz)/2 − dz² is −0.09, with z along the axis of Vzz. These counts move charge from anions to cations, so they compare only between sites with like neighbours, and to about 0.03 electron. A positive imbalance makes Vzz more positive, but uneven p orbitals, which aren't counted, often outweigh it.", "The isomer shift is against Ir metal, from the density at the nucleus by a straight line that is fitted to the measured shifts of 7 sites. So few sites make the known error itself unsure, and five of them are complex ions, which we calculated in salts of our own choice."]}, "run_times": {"this_property": ["r²SCAN single point with electric field gradients (10 atoms, 2,520 k-points): 52 s on 4 vCPUs (Intel Xeon).", "r²SCAN single point with electric field gradients on a coarser k-mesh as a check (10 atoms, 1,170 k-points): 84 s on 4 vCPUs (Intel Xeon).", "r²SCAN single point (10 atoms, 560 k-points): 9 s on 16 vCPUs (AMD EPYC).", "Together these used 11 vCPU-minutes."]}}